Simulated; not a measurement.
{"material": "PdSn₃ on ZnS(110)", "family": "metallic compounds on III–V and II–VI semiconductors", "design": {"semiconductor": "ZnS", "face": "(110)", "contact": "PdSn3"}, "name": "PdSn₃ on ZnS(110)", "semiconductor": "ZnS", "semiconductor_face": "(110)", "contact": "PdSn3", "contact_structure": "relaxed from COD 1536193", "contact_space_group": "Cmce", "spin": "none, so any magnetic order is left out", "terminating_element": null, "segregated_element": null, "method": "Periodic cells of alternating semiconductor and contact, each with two interfaces and its own orientation of the contact, which takes the strain. The learned potential PET-MAD chose each cell's endings and arrangement. Our DFT code then relaxed all but the semiconductor's middle in r²SCAN (PAW, 480 eV). A barrier joins r²SCAN's Fermi level to the bulk's HSE06 band edges through the electrostatic potential in that middle, with spin–orbit coupling in the valence edge. It and the interface energy are means of the cell's two interfaces. The interface energy is against the bulk semiconductor and the strained contact, whose strain energy is the learned potential's, at the chemical potentials given, which are in the middle of any range that is left free, and against the pure element for any added atoms. That with no reservoir has each cell at the potentials that favour it least, of those that the two crystals allow. A relaxation has settled once its forces are under 0.12 eV/Å and the next step promises under 0.03 eV, or once they are under 0.35 eV/Å and two steps have gained under 0.03 eV.", "check_against_measurements": {"summary": "This method failed its comparison with measurements on such contacts. Against 47 published barriers of cleanly laid contacts on III–V crystals, nearly all pure metals and two on an antimony-covered face, it was 0.30 eV off (root mean square), and 0.19 eV too low on average. The difference between two contacts on one crystal was 0.22 eV off, which is worse than the 0.17 eV of predicting none, though the difference between two semiconductors under one metal did beat that. These compounds, the ordered alloys and interface energies are unchecked. So these values are this method's, and aren't known to be a real contact's.", "properties": {}}, "notes": ["every interface is clean and at 0 K; the search lets the outer 3 to 4 Å of each crystal mix, which for a reactive metal can take up most or all of the contact, as that may be only 11 Å thick", "the search is short and can miss the lowest arrangement, and the barriers have no image lowering or band bending", "the k-mesh is shifted to leave out the zone's centre, so states at a band's very edge aren't sampled; a negative barrier means that the Fermi level lies in the band, and its size is rough", "VASP supplied the band edges' small steps from the k-mesh to the true extrema, and the spin–orbit shift", "the comparison with measurements above has no II–VI crystal; in a separate one, electron barriers on ZnS, ZnTe and CdTe were nearly 0.4 eV too low"], "caution": "Some of these results are doubtful; see the notes after them.", "electron_barrier_eV": 1.51, "hole_barrier_eV": 1.84, "hse06_band_gap_eV": 3.36, "interface_energy_J_per_m2": 0.81, "interface_energy_with_no_reservoir_J_per_m2": 1.34, "values_are": "means over the cells", "cells_without_a_result": 0, "barrier_standard_error_eV": 0.14, "barrier_standard_error_is": "from the 0.14 eV by which such a contact's cells usually scatter", "chemical_potentials_against_the_elements_eV": {"Zn": -0.98, "S": -0.98, "Pd": -0.6, "Sn": -0.2}, "cells": [{"contact_face": "(110)", "contact_strains_percent": [1.0, 0.8], "area_angstrom2": 61.6, "formula": "Pd7S47Sn22Zn43", "electron_barrier_eV": 1.51, "hole_barrier_eV": 1.84, "interface_energy_J_per_m2": 0.81, "k_mesh": [4, 4, 1], "largest_force_eV_per_angstrom": 0.089, "relaxation_settled": true, "thickest_mixed_layer_angstrom": 1.6, "contact_atoms": 29, "contact_atoms_over_3.6_angstrom_from_the_semiconductors": 18, "structure_from_the_learned_potential": {"lattice_angstrom": [[3.81, 5.388, 0.0], [-7.62, 5.388, 0.0], [0.949, 2.341, 40.703]], "species": ["Pd", "Sn", "Sn", "Pd", "Sn", "Sn", "Sn", "S", "Pd", "Sn", "S", "S", "Zn", "Zn", "S", "Zn", "Zn", "S", "S", "Zn", "S", "S", "S", "S", "Zn", "Zn", "Zn", "Zn", "Zn", "Zn", "S", "S", "S", "S", "S", "S", "Zn", "Zn", "Zn", "S", "S", "S", "Zn", "Zn", "Zn", "S", "S", "S", "Zn", "Zn", "Zn", "S", "S", "S", "Zn", "Zn", "Zn", "S", "S", "S", "Zn", "Zn", "Zn", "S", "S", "S", "Zn", "Zn", "Zn", "S", "S", "S", "Zn", "Zn", "Zn", "S", "S", "S", "Zn", "Zn", "Zn", "Zn", "Zn", "Zn", "S", "S", "S", "S", "S", "S", "Zn", "Zn", "Zn", "Zn", "Zn", "S", "S", "S", "Sn", "S", "Sn", "Sn", "Sn", "Pd", "Sn", "Pd", "Sn", "Sn", "Sn", "Sn", "Sn", "Pd", "Sn", "Sn", "Pd", "Sn", "Sn", "Sn", "Sn"], "cartesian_positions_angstrom": [[-1.6, 6.558, -17.857], [1.048, 1.938, -17.485], [1.084, 7.235, -17.412], [-3.969, 8.043, -17.187], [-0.722, 4.272, -16.574], [-3.778, 5.421, -16.41], [-1.607, 8.044, -15.328], [-3.527, 9.638, -15.307], [-2.847, 3.342, -15.112], [0.135, 5.105, -13.702], [-1.89, 1.552, -13.481], [-5.656, 6.823, -13.47], [-3.929, 5.284, -13.449], [-7.529, 5.525, -13.364], [-1.934, 6.602, -13.196], [-5.63, 7.988, -11.507], [-1.939, 2.678, -11.442], [-3.819, 9.479, -11.48], [-3.828, 4.033, -11.454], [-1.93, 8.121, -11.373], [0.038, 3.988, -11.387], [1.912, 6.743, -9.537], [-5.707, 6.74, -9.536], [-1.918, 6.733, -9.514], [-3.798, 10.772, -9.543], [-3.824, 5.377, -9.534], [0.003, 5.417, -9.51], [-5.707, 8.086, -7.626], [-1.903, 2.701, -7.619], [-1.911, 8.086, -7.604], [-3.809, 9.439, -7.629], [-3.812, 4.038, -7.628], [0.004, 4.047, -7.628], [-1.907, 6.731, -5.713], [-5.714, 6.739, -5.721], [-1.903, 1.347, -5.721], [-3.813, 5.385, -5.715], [-7.616, 5.388, -5.713], [0.001, 5.388, -5.711], [-3.81, 4.041, -3.81], [-3.81, 9.429, -3.81], [0.0, 4.041, -3.81], [-1.905, 8.082, -3.81], [-5.715, 8.082, -3.81], [-1.905, 2.694, -3.81], [-1.905, 6.735, -1.905], [-5.715, 6.735, -1.905], [-1.905, 1.347, -1.905], [-3.81, 5.388, -1.905], [-3.81, 10.776, -1.905], [0.0, 5.388, -1.905], [-3.81, 4.041, 0.0], [-3.81, 9.429, 0.0], [0.0, 4.041, 0.0], [-1.905, 8.082, 0.0], [-5.715, 8.082, 0.0], [-1.905, 2.694, 0.0], [-1.905, 6.735, 1.905], [-5.715, 6.735, 1.905], [-1.905, 1.347, 1.905], [-3.81, 5.388, 1.905], [-7.62, 5.388, 1.905], [0.0, 5.388, 1.905], [-3.81, 4.041, 3.81], [-3.81, 9.429, 3.81], [0.0, 4.041, 3.81], [-1.905, 8.082, 3.81], [-5.715, 8.082, 3.81], [-1.905, 2.694, 3.81], [-1.905, 6.738, 5.72], [-5.714, 6.73, 5.717], [-1.906, 1.347, 5.727], [-3.806, 5.387, 5.707], [-7.623, 5.386, 5.712], [-0.001, 5.388, 5.709], [-3.807, 4.042, 7.617], [0.0, 4.037, 7.618], [-3.814, 9.433, 7.63], [-5.715, 8.08, 7.613], [-1.905, 8.09, 7.617], [-1.906, 2.691, 7.633], [-0.014, 5.393, 9.503], [-3.793, 5.383, 9.512], [-3.814, 10.782, 9.53], [-5.715, 6.724, 9.522], [-1.902, 6.749, 9.53], [1.901, 6.737, 9.565], [-0.017, 4.054, 11.419], [-3.797, 4.051, 11.432], [-3.814, 9.39, 11.427], [-5.76, 8.078, 11.405], [-1.899, 2.699, 11.464], [-1.876, 8.039, 11.476], [-3.762, 5.553, 13.216], [-0.112, 5.45, 13.265], [-5.77, 6.776, 13.335], [1.906, 6.685, 13.416], [-1.898, 6.862, 13.452], [-3.76, 10.33, 13.909], [-0.045, 4.043, 15.18], [-4.294, 4.185, 15.422], [-2.044, 2.406, 15.822], [-6.305, 7.304, 16.108], [-2.77, 10.103, 16.68], [0.143, 5.472, 17.418], [-1.053, 0.919, 17.799], [-2.889, 5.622, 17.51], [-4.727, 8.888, 18.07], [-1.427, 8.219, 18.099], [-0.601, 3.184, 19.252], [-6.206, 5.951, 19.181], [-3.551, 6.831, 19.786], [1.642, 5.768, 20.343], [-3.307, 4.051, 20.322], [1.828, 2.997, 20.678], [-3.045, 9.198, 21.126], [-1.171, 6.498, 21.242], [-0.208, 1.84, 22.278], [-4.648, 6.363, 22.314]]}, "structure_relaxed_in_r2scan": {"lattice_angstrom": [[3.81, 5.388, 0.0], [-7.62, 5.388, 0.0], [0.975, 2.344, 40.755]], "species": ["Pd", "Sn", "Sn", "Pd", "Sn", "Sn", "Sn", "S", "Pd", "Sn", "S", "S", "Zn", "Zn", "S", "Zn", "Zn", "S", "S", "Zn", "S", "S", "S", "S", "Zn", "Zn", "Zn", "Zn", "Zn", "Zn", "S", "S", "S", "S", "S", "S", "Zn", "Zn", "Zn", "S", "S", "S", "Zn", "Zn", "Zn", "S", "S", "S", "Zn", "Zn", "Zn", "S", "S", "S", "Zn", "Zn", "Zn", "S", "S", "S", "Zn", "Zn", "Zn", "S", "S", "S", "Zn", "Zn", "Zn", "S", "S", "S", "Zn", "Zn", "Zn", "S", "S", "S", "Zn", "Zn", "Zn", "Zn", "Zn", "Zn", "S", "S", "S", "S", "S", "S", "Zn", "Zn", "Zn", "Zn", "Zn", "S", "S", "S", "Sn", "S", "Sn", "Sn", "Sn", "Pd", "Sn", "Pd", "Sn", "Sn", "Sn", "Sn", "Sn", "Pd", "Sn", "Sn", "Pd", "Sn", "Sn", "Sn", "Sn"], "cartesian_positions_angstrom": [[-1.691, 6.563, -17.962], [1.021, 2.047, -17.542], [1.004, 7.204, -17.463], [-3.988, 8.122, -17.195], [-0.815, 4.271, -16.653], [-3.891, 5.468, -16.379], [-1.631, 7.962, -15.378], [-3.459, 9.621, -15.279], [-2.899, 3.342, -15.148], [0.215, 5.074, -13.692], [-1.846, 1.569, -13.473], [-5.624, 6.815, -13.434], [-3.879, 5.293, -13.433], [-7.512, 5.539, -13.348], [-1.893, 6.595, -13.2], [-5.628, 7.987, -11.482], [-1.911, 2.67, -11.439], [-3.81, 9.472, -11.468], [-3.809, 4.023, -11.445], [-1.92, 8.119, -11.386], [0.053, 3.991, -11.342], [1.922, 6.738, -9.521], [-5.698, 6.728, -9.515], [-1.909, 6.73, -9.512], [-3.793, 10.767, -9.543], [-3.813, 5.373, -9.538], [0.014, 5.417, -9.496], [-5.706, 8.082, -7.624], [-1.898, 2.698, -7.619], [-1.907, 8.082, -7.611], [-3.805, 9.434, -7.622], [-3.806, 4.035, -7.621], [0.007, 4.043, -7.61], [-1.904, 6.733, -5.71], [-5.712, 6.737, -5.714], [-1.902, 1.349, -5.714], [-3.811, 5.386, -5.719], [-7.617, 5.389, -5.718], [0.003, 5.391, -5.711], [-3.81, 4.041, -3.81], [-3.81, 9.429, -3.81], [0.0, 4.041, -3.81], [-1.905, 8.082, -3.81], [-5.715, 8.082, -3.81], [-1.905, 2.694, -3.81], [-1.905, 6.735, -1.905], [-5.715, 6.735, -1.905], [-1.905, 1.347, -1.905], [-3.81, 5.388, -1.905], [-3.81, 10.776, -1.905], [0.0, 5.388, -1.905], [-3.81, 4.041, 0.0], [-3.81, 9.429, 0.0], [0.0, 4.041, 0.0], [-1.905, 8.082, 0.0], [-5.715, 8.082, 0.0], [-1.905, 2.694, 0.0], [-1.905, 6.735, 1.905], [-5.715, 6.735, 1.905], [-1.905, 1.347, 1.905], [-3.81, 5.388, 1.905], [-7.62, 5.388, 1.905], [0.0, 5.388, 1.905], [-3.81, 4.041, 3.81], [-3.81, 9.429, 3.81], [0.0, 4.041, 3.81], [-1.905, 8.082, 3.81], [-5.715, 8.082, 3.81], [-1.905, 2.694, 3.81], [-1.905, 6.738, 5.714], [-5.715, 6.732, 5.71], [-1.906, 1.349, 5.722], [-3.807, 5.388, 5.714], [-7.622, 5.388, 5.715], [-0.001, 5.389, 5.714], [-3.807, 4.039, 7.614], [0.001, 4.036, 7.614], [-3.816, 9.432, 7.62], [-5.714, 8.077, 7.615], [-1.908, 8.088, 7.62], [-1.906, 2.688, 7.638], [-0.013, 5.392, 9.507], [-3.798, 5.381, 9.521], [-3.813, 10.781, 9.529], [-5.715, 6.723, 9.512], [-1.904, 6.742, 9.516], [1.899, 6.736, 9.557], [-0.016, 4.055, 11.413], [-3.802, 4.052, 11.433], [-3.814, 9.392, 11.399], [-5.752, 8.074, 11.407], [-1.902, 2.703, 11.468], [-1.886, 8.041, 11.462], [-3.772, 5.556, 13.235], [-0.122, 5.462, 13.26], [-5.77, 6.788, 13.34], [1.907, 6.685, 13.405], [-1.906, 6.874, 13.438], [-3.751, 10.329, 13.912], [-0.07, 4.038, 15.155], [-4.307, 4.155, 15.442], [-2.035, 2.402, 15.814], [-6.353, 7.24, 16.136], [-2.812, 10.036, 16.656], [0.086, 5.393, 17.407], [-1.094, 0.883, 17.81], [-2.936, 5.744, 17.469], [-4.79, 8.848, 18.072], [-1.326, 8.206, 18.067], [-0.556, 3.128, 19.296], [-6.217, 5.916, 19.164], [-3.516, 6.847, 19.828], [1.633, 5.834, 20.365], [-3.258, 4.062, 20.365], [1.854, 3.056, 20.721], [-3.024, 9.252, 21.163], [-1.143, 6.498, 21.255], [-0.215, 1.851, 22.281], [-4.623, 6.421, 22.338]]}}], "notes_on_the_results": {"notes": ["in cell 1 the two interfaces together are rich in the semiconductor's anions, as the search could choose among a face's endings and add atoms; a real contact with fewer to draw on could have another barrier", "in its cell the two crystals have mixed, so the interface isn't abrupt: the barrier there is that of the mixed layer found, and not of the contact's own crystal and face, and the interface energy includes the heat of that reaction, as far as this thin cell and short search let it go", "the search could add or remove atoms at the chemical potentials given, as if from a reservoir, and the interface energy includes what that gained; had the two crystals been their only source, with pure elements left over, the same cells would give 1.34 J/m², or less if those elements reacted in turn", "the calculated gap is 0.2 to 0.4 eV narrower than the measured one"]}, "run_times": ["structure search with the learned potential PET-MAD (119 atoms): 511 s on 16 vCPUs (AMD EPYC).", "r²SCAN relaxation in our DFT code (119 atoms): 67 s on 16 vCPUs (AMD EPYC).", "r²SCAN single point in our DFT code (119 atoms): 475 s on 16 vCPUs (AMD EPYC)."]}